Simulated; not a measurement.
{"material": "amorphous As₁₅Ge₈S₆₈Te₉", "family": "infrared chalcogenide glasses", "design": {"base": "S", "second": "As", "second_percent": 15, "third": "Ge", "third_percent": 8, "fourth": "Te", "fourth_percent": 9}, "nominal_atomic_percent": {"As": 15.0, "Ge": 8.0, "S": 68.0, "Te": 9.0}, "method": "One cell of this glass, which learned potentials quenched from the melt and DFT then relaxed. One cell's values scatter about the glass's. The melts were cooled under a load, which was chosen to bring six trial glasses near their measured densities. So fast a quench leaves more disorder than a real glass has, and the composition may really crystallise or unmix. VASP then calculated the cells in r²SCAN+rVV10 at one k-point, without spin. A cell counts as relaxed if no force is over 0.15 eV/Å. A learned potential proposes how the ions follow a strain or a field, and directions in which it slides are pinned. That can leave one cell's modulus a fifth too high. The moduli are Voigt's averages, an upper bound. Neighbours are counted within 0.4 Å of the sum of their covalent radii but not across four-membered rings, and their means are over the atoms. The mean bond length averages each kind of bond's median. The formation energy is from the elements' crystals and molecules, whose runs had their own cutoff and k-meshes, with no correction. The electrons' responses are plain r²SCAN's. The spectrum is of independent electrons on a finer mesh, with the empty bands raised by HSE06's shift. Tauc's line is fitted where α is 100,000 to 400,000 per cm. The index is at 1550 nm, from that spectrum alone. The index leaves out the defects' absorption, below the Tauc gap or under 0.25 eV in r²SCAN. A nearly gapless cell's index can be a fifth from the others'.", "check_against_measurements": {"summary": "Against measurements on chalcogenide films and glasses, this method's mean error, and its root-mean-square error in a change, were: density 3% low and 4% (32 cases, and 1 with no value); Young's modulus 14% low and 20% (32 cases); index 7% high and 11% (18 cases); dielectric constant κ 4% high and 24% (8 cases, and 2 with no value); Tauc gap 22% low and 29% (27 cases). Over amorphous materials of all sorts, they were 1% high and 2% for 50 bond lengths, and 1% high and 13% for 53 coordination numbers. Between like materials the Tauc gap did no better than predicting no change. There were too few cases to judge dielectric constant κ. No formation energy or thermal conductivity was compared.", "properties": {"density": {"bar": "met", "least_change_taken_as_resolved": "10%"}, "Young's modulus": {"bar": "missed, with an error in a change of 20%, against a bar of 13% and 44% for predicting no change", "least_change_taken_as_resolved": "22%"}, "refractive index": {"bar": "missed, with an error in a change of 11%, against a bar of 3.5% and 22% for predicting no change", "least_change_taken_as_resolved": "13%"}, "mean bond length": {"bar": "missed, with an error in a change of 2.7% among films, against a bar of 2% and 22% for predicting no change", "least_change_taken_as_resolved": "4%"}, "mean coordination number": {"bar": "missed, with an error in a change of 13% (15% among films), against a bar of 10% and 69% for predicting no change", "least_change_taken_as_resolved": "17%"}}, "failed": {"Tauc gap, between like materials": "an error in a change of 29%, against a bar of 9% and 24% for predicting no change"}}, "atoms_in_the_cell": {"As": 16, "Ge": 8, "S": 70, "Te": 9}, "density_g_per_cm3": 3.079, "youngs_modulus_gpa": 14.943, "mean_coordination": 2.291, "mean_bond_length_angstrom": 2.26, "formation_energy_ev_per_atom": -0.041, "refractive_index": 2.459, "tauc_gap_ev": 1.809, "bulk_modulus_gpa": 12.015, "shear_modulus_gpa": 5.779, "hse06_gap_between_levels_at_gamma_ev": 0.466, "failures": ["It gave no response to a field. Its gap in r²SCAN is under 0.25 eV, which is too narrow for a finite field."], "structure_from_the_learned_potential": {"cubic_cell_side_angstrom": 13.984, "positions_angstrom": {"As": [[7.082, 6.456, 13.675], [11.705, 4.909, 5.998], [7.321, 2.995, 4.347], [13.058, 7.225, 1.784], [2.937, 2.61, 10.016], [1.481, 11.373, 2.697], [10.285, 4.727, 0.322], [2.334, 7.968, 11.76], [7.547, 8.741, 2.585], [3.049, 4.714, 12.613], [13.889, 9.658, 13.212], [9.034, 2.113, 8.593], [12.41, 6.286, 12.307], [11.985, 10.594, 7.816], [2.82, 3.581, 1.705], [13.581, 7.831, 4.839]], "Ge": [[4.101, 10.69, 1.326], [5.393, 12.087, 6.196], [13.323, 8.773, 9.903], [13.484, 13.076, 5.818], [2.691, 13.776, 5.175], [7.878, 9.689, 5.975], [5.194, 9.818, 12.108], [8.387, 12.747, 7.662]], "S": [[3.49, 9.691, 10.717], [6.274, 12.277, 8.208], [9.833, 11.184, 2.931], [11.658, 7.566, 3.738], [8.538, 0.786, 6.793], [5.676, 4.077, 3.358], [4.504, 1.115, 5.155], [9.279, 9.882, 1.504], [4.04, 7.912, 7.883], [9.527, 12.491, 9.589], [3.894, 0.61, 10.455], [3.421, 5.5, 0.775], [3.229, 12.148, 6.61], [5.919, 10.234, 5.11], [12.976, 10.073, 4.686], [13.914, 10.759, 9.098], [11.648, 3.974, 12.651], [5.827, 13.626, 4.618], [12.08, 13.214, 7.458], [4.913, 8.96, 0.191], [6.789, 8.553, 11.169], [12.867, 1.243, 3.425], [12.272, 4.416, 9.253], [12.216, 1.378, 1.527], [8.331, 12.628, 2.953], [9.218, 5.464, 7.989], [2.402, 13.451, 3.002], [9.29, 11.418, 6.109], [3.941, 6.382, 11.383], [11.886, 8.149, 8.398], [10.249, 10.595, 9.364], [3.963, 2.235, 7.997], [13.642, 4.504, 4.801], [1.133, 4.834, 6.251], [9.343, 0.495, 3.129], [5.461, 12.467, 1.41], [4.34, 4.077, 7.192], [6.779, 12.045, 13.89], [0.585, 11.059, 5.602], [8.542, 8.132, 4.54], [10.809, 6.886, 13.859], [7.749, 8.838, 8.01], [7.377, 0.767, 11.278], [3.332, 10.139, 3.31], [7.915, 1.756, 2.42], [1.069, 7.37, 9.965], [9.244, 1.424, 12.058], [0.975, 7.532, 3.06], [0.75, 2.145, 9.823], [10.051, 12.489, 13.298], [7.128, 2.243, 9.919], [8.21, 8.16, 12.576], [3.198, 7.986, 5.914], [10.638, 3.614, 4.461], [7.998, 6.688, 1.754], [13.634, 12.048, 13.223], [8.069, 3.821, 7.475], [12.63, 13.169, 3.732], [9.487, 0.446, 13.782], [0.76, 3.569, 0.706], [0.953, 0.788, 6.103], [5.651, 12.012, 12.182], [8.901, 4.662, 4.077], [2.191, 11.406, 0.48], [8.248, 4.592, 13.216], [12.178, 9.114, 11.823], [5.003, 3.545, 12.635], [0.293, 6.53, 13.447], [11.974, 3.267, 7.604], [12.781, 9.452, 1.15]], "Te": [[0.456, 13.717, 9.613], [10.068, 4.828, 10.252], [4.515, 6.569, 4.546], [11.938, 12.872, 11.782], [3.154, 4.127, 5.001], [0.272, 1.293, 0.17], [2.225, 13.343, 11.689], [6.227, 6.987, 7.778], [4.201, 1.857, 0.156]]}}, "structure_relaxed_by_dft": {"cubic_cell_side_angstrom": 14.078, "positions_angstrom": {"As": [[7.365, 6.457, 14.052], [11.798, 4.755, 6.111], [7.427, 2.992, 4.157], [13.332, 7.316, 1.852], [3.014, 2.548, 10.242], [1.504, 11.19, 2.726], [10.605, 4.601, 0.292], [2.357, 8.175, 11.828], [7.733, 8.701, 2.767], [3.018, 4.869, 12.781], [13.919, 9.714, 13.252], [8.919, 2.253, 8.463], [12.682, 6.231, 12.332], [11.928, 10.821, 7.882], [3.175, 3.732, 1.846], [13.33, 8.003, 4.938]], "Ge": [[4.141, 10.77, 1.234], [5.293, 12.127, 6.265], [13.339, 9.053, 9.999], [13.358, 13.265, 5.653], [2.599, 13.777, 5.15], [7.838, 9.796, 6.169], [5.485, 9.763, 12.154], [8.227, 12.936, 7.769]], "S": [[3.746, 9.772, 10.779], [6.126, 12.374, 8.309], [9.74, 11.287, 3.116], [11.686, 7.472, 3.47], [8.144, 0.885, 6.828], [5.963, 4.218, 3.088], [4.391, 1.062, 5.104], [9.369, 9.919, 1.669], [4.054, 7.695, 7.884], [9.475, 12.721, 9.641], [3.702, 0.505, 10.993], [3.538, 5.656, 0.823], [3.094, 12.169, 6.622], [5.877, 10.248, 5.231], [12.717, 10.217, 4.645], [13.783, 11.142, 9.278], [11.796, 3.954, 12.541], [5.734, 13.654, 4.666], [11.969, 13.521, 7.282], [5.072, 9.051, 0.18], [6.978, 8.242, 11.4], [12.781, 1.19, 2.87], [12.412, 4.819, 9.312], [12.781, 1.089, 0.889], [8.272, 12.702, 3.086], [9.359, 5.598, 7.942], [2.378, 13.308, 3.001], [9.145, 11.626, 6.219], [3.837, 6.482, 11.451], [11.952, 8.427, 8.433], [10.187, 10.822, 9.384], [3.851, 1.918, 8.205], [13.76, 4.426, 4.858], [1.043, 5.277, 6.159], [9.284, 0.483, 2.777], [5.322, 12.674, 1.112], [4.415, 3.722, 7.461], [6.929, 12.07, 0.004], [0.264, 11.178, 5.559], [8.706, 8.254, 4.796], [11.187, 6.785, 14.057], [7.662, 8.995, 8.236], [7.531, 0.88, 11.103], [3.433, 10.055, 3.214], [7.745, 1.697, 2.257], [1.083, 7.769, 9.96], [9.426, 1.447, 11.892], [0.91, 7.793, 3.447], [0.777, 2.406, 10.233], [9.983, 12.816, 13.647], [7.155, 2.492, 9.931], [8.401, 8.14, 12.859], [3.362, 7.834, 5.929], [10.785, 3.213, 4.778], [8.442, 6.715, 1.963], [13.582, 12.085, 13.354], [8.095, 4.064, 7.365], [12.493, 13.311, 3.523], [9.504, 0.795, 13.776], [1.051, 3.403, 1.045], [0.831, 0.8, 5.923], [6.273, 11.879, 12.146], [9.348, 4.33, 3.838], [2.129, 11.359, 0.469], [8.467, 4.575, 13.464], [12.17, 9.138, 11.928], [5.088, 3.754, 12.691], [0.524, 6.406, 13.371], [12.321, 3.394, 7.869], [12.929, 9.496, 1.154]], "Te": [[0.136, 0.149, 9.642], [10.155, 4.984, 10.249], [4.644, 6.213, 4.629], [11.719, 12.711, 12.019], [2.981, 4.035, 5.47], [1.23, 1.13, 0.32], [1.766, 13.302, 11.703], [6.354, 6.994, 7.911], [4.408, 2.017, 0.062]]}}, "run_times": ["melt and quench on a learned NEP in LAMMPS, and an anneal on PET-MAD-S 1.6, 6 runs (97 to 103 atoms): 1,048 to 1,669 s each on 4 vCPUs (AMD EPYC).", "r²SCAN+rVV10 relaxation in VASP, 6 runs (97 to 103 atoms): 543 to 2,961 s each on 16 vCPUs (AMD EPYC).", "r²SCAN response to a field in VASP, 3 runs (97 to 103 atoms): 1,596 to 4,800 s each on 16 vCPUs (AMD EPYC).", "r²SCAN+rVV10 force constants in VASP, 3 runs (97 to 103 atoms): 528 to 673 s each on 16 vCPUs (AMD EPYC, Intel Xeon).", "r²SCAN+rVV10 elastic constants in VASP, 5 runs (97 to 103 atoms): 878 to 2,196 s each on 16 vCPUs (AMD EPYC, Intel Xeon).", "HSE06 levels in VASP, 4 runs (97 to 103 atoms): 122 to 220 s each on 16 vCPUs (AMD EPYC, Intel Xeon).", "r²SCAN optical spectrum in VASP, 4 runs (97 to 103 atoms): 417 to 1,040 s each on 16 vCPUs (AMD EPYC, Intel Xeon).", "r²SCAN response to a field in VASP, with no result: 119 s on 16 vCPUs (AMD EPYC).", "r²SCAN+rVV10 elastic constants in VASP, with no result: 404 s on 16 vCPUs (AMD EPYC)."]}